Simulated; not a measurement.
{"formula": "Ca2Ag5Ga2", "space_group": "P4/mmm", "property": "relaxed structure and formation energy", "method": {"name": "r²SCAN", "program": "dft", "known_error": "On alloys and other crystals with few anions or none in our tests, it missed measured formation enthalpies by 0.05 eV per atom and volumes by 1.5% on average. Its competing phases and elements may have used any of our builds. Put on one zero, their energies agreed within 0.13 meV per atom in nine of ten, but about one magnetic run in fifty ended in another state."}, "notes": ["A learned potential took the relaxation's first steps, and DFT finished it. No distortion of lower symmetry was looked for, except any that an order of spins or orbitals brings, so the crystal may be unstable against one.", "The hull is built from a list of measured and predicted phases of these elements, in the same method. Most of those were relaxed by a learned potential and then loosely by DFT, which in a few left the potential's cell as it was.", "In our tests the cohesive energies of 22 transition metals missed by 0.4 eV per atom on average, and a compound carries its elements' errors in proportion.", "The states at the Fermi level are averaged over about 0.1 eV.", "A label such as Ca1 counts that element's sites, in the structure's order.", "The formation energy is relative to fcc Ca, fcc Ag and α-Ga.", "Our list of phases has no other structure of this formula, so none was compared."], "structure": {"cell": {"a": 4.437, "c": 9.371}, "sites": [["Ca", "1a", 0, 0, 0], ["Ca", "1b", 0, 0, 0.5], ["Ag", "1c", 0.5, 0.5, 0], ["Ag", "4i", 0, 0.5, 0.2226], ["Ga", "2h", 0.5, 0.5, 0.3665]], "relaxed_in": "r²SCAN", "before_relaxation": {"source": "a calculated one from the Alexandria database", "space_group": "P4/mmm", "cell": {"a": 4.39, "c": 9.857}, "sites": [["Ca", "1a", 0, 0, 0], ["Ca", "1b", 0, 0, 0.5], ["Ag", "1c", 0.5, 0.5, 0], ["Ag", "4i", 0, 0.5, 0.2225], ["Ga", "2h", 0.5, 0.5, 0.3708]]}}, "values": {"formation_energy_eV_per_atom": -0.229, "energy_above_hull_meV_per_atom": 81, "cohesive_energy_eV_per_atom": 2.92, "band_gap_eV": 0.0, "states_at_fermi_level_per_eV_per_atom": 0.45, "unenhanced_sommerfeld_coefficient_mJ_per_K2_per_mol_of_atoms": 1.06, "density_g_per_cm3": 6.83, "volume_Å3_per_atom": 20.5, "magnetic_order": "none", "dimensions_of_bonding": 3, "is_polar": false, "nearest_neighbours_Å": {"Ga–Ga": 2.5, "Ag–Ga": 2.6, "Ag–Ag": 3.04, "Ca–Ag": 3.04, "Ca–Ga": 3.38}, "neighbours": {"Ca1": "12 Ag (8 at 3.04 and 4 at 3.14 Å) [cuboctahedron]", "Ca2": "8 Ga at 3.38 Å and 8 Ag at 3.42 Å", "Ag1": "8 Ag at 3.04 Å and 4 Ca at 3.14 Å", "Ag2": "2 Ga at 2.60 Å (117° apart), 4 Ca (2 at 3.04 and 2 at 3.42 Å) and 6 Ag (2 at 3.04 and 4 at 3.14 Å) [distorted cuboctahedron]", "Ga": "1 Ga at 2.50 Å, 4 Ag at 2.60 Å and 4 Ca at 3.38 Å"}, "lowest_mixture_of_other_formulas": [{"formula": "Ca2Ag7", "space_group": "Cmcm", "share_of_atoms": 0.5, "formation_energy_eV_per_atom": -0.218, "structure_is_from": "the Materials Project"}, {"formula": "CaGa2", "space_group": "P6_3/mmc", "share_of_atoms": 0.333, "formation_energy_eV_per_atom": -0.601, "structure_is_from": "the Materials Project"}, {"formula": "Ag", "share_of_atoms": 0.167}], "energy_above_that_mixture_meV_per_atom": 81}, "notes_on_the_results": {"notes": ["No lower state came from starting with parallel spins."]}, "run_times": {"relaxation_and_ground_state": ["The learned potential PET-MAD, first guess at the structure, which DFT may not use (9 atoms): 10 s on 4 vCPUs (AMD EPYC).", "r²SCAN single point, 5 runs (9 atoms): from 8 s (192 k-points, light settings) to 15 s (486 k-points) on 4 vCPUs (AMD EPYC), summing to 57 s.", "r²SCAN relaxation, 2 runs (9 atoms): 20 s (192 k-points, 5 steps) and 31 s (196 k-points, 11 steps) on 4 vCPUs (AMD EPYC).", "r²SCAN relaxation (9 atoms, 486 k-points, 7 steps): 17 s on 16 vCPUs (AMD EPYC).", "r²SCAN single point with band energies (9 atoms, 294 k-points, bands at 126 k-points): 11 s on 16 vCPUs (AMD EPYC).", "Together these used 15 vCPU-minutes."]}}